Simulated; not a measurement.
{"formula": "IrAsSe", "space_group": "Pca2_1", "property": "lattice thermal conductivity", "of": {"temperature_K": 300}, "method": {"name": "the phonons' Boltzmann equation with three-phonon, four-phonon and isotope scattering, and wave-like tunnelling between branches, on forces from r²SCAN", "program": "The DFT code, phono3py 4.13 and FourPhonon 1.3, with our own scripts for the force constants", "known_error": "In our test of r²SCAN near 300 K on 44 crystals that are bonded in three dimensions, it lay typically 13% above single crystals' measured values and 50% above polycrystals', and one in ten was off by a factor of 2."}, "notes": ["The conductivity is a mean over directions, for the perfect lattice as it is at 0 K, whether or not that survives to this temperature.", "The force constants were fitted to the forces in 118 randomly displaced supercells, with Born charges found by perturbation theory with r²SCAN.", "The strongest bonds set the cubic forces' share, which says little of a loosely held atom.", "The carriers' medians are weighted by the heat that each mode carries, and that of the free path needn't be the product of the other two. These medians follow whichever modes still carry the heat, so more scattering can raise them.", "Branches are counted from the lowest at each wavevector.", "The phonons' mesh has 729 wavevectors, and a listed mode's share of the heat is that of all its equivalent wavevectors together. The modes nearest Γ also stand for the longer waves that the mesh misses, so their shares, and those of the lowest frequencies, depend on the mesh.", "The grains' walls are taken to scatter every phonon. The values by axis within one grain include tunnelling.", "The crystal is taken as perfectly ordered, and any mixing of its elements on one kind of site, as in a solid solution, would usually lower the conductivity, and greatly if their masses differ widely.", "Wavevectors q are in the reciprocal axes of the conventional cell.", "The values leave out spin–orbit coupling.", "The remaining notes are on the crystal's structure and ground state.", "The gap in r²SCAN is typically 20 to 30% too narrow, by our tests."], "structure": {"cell": {"a": 5.971, "b": 5.987, "c": 5.964}, "sites": [["Ir", "4a", 0.006, 0.2434, 0], ["As", "4a", 0.12, 0.1269, 0.3774], ["Se", "4a", 0.1161, 0.6353, 0.113]], "relaxed_in": "r²SCAN", "starting_structure": "a calculated one from the Open Quantum Materials Database"}, "values": {"conductivity_W_per_m_K": 23, "conductivity_by_axis_W_per_m_K": {"a": 23, "b": 22, "c": 24}, "isotopically_pure_conductivity_W_per_m_K": 24, "conductivity_in_100_nm_grains_W_per_m_K": 11, "conductivity_by_axis_within_one_100_nm_grain_W_per_m_K": {"a": 11, "b": 9.9, "c": 11}, "frequency_below_which_heat_is_carried_in_100_nm_grains_cm-1": {"50%": 91, "90%": 173}, "percent_of_heat_by_the_lowest_three_branches_in_100_nm_grains": 64, "lattice_thermal_diffusivity_mm2_per_s": 11, "isochoric_heat_capacity_MJ_per_m3_K": 2.15, "heat_carriers": {"median_free_path_nm": 130, "median_speed_km_per_s": 2.9, "median_lifetime_ps": 40, "percent_of_heat_capacity_that_carries_half_the_heat": 1.7}, "frequency_below_which_heat_is_carried_cm-1": {"50%": 73, "90%": 140}, "percent_of_heat_by_frequency_cm-1": {"0 to 40": 17, "40 to 60": 21, "60 to 80": 24, "80 to 100": 14, "100 to 120": 8, "120 to 140": 6, "140 to 160": 4, "160 to 180": 2, "over 180": 4}, "percent_of_heat_by_branch": {"1": 31, "2": 24, "3": 25, "4": 5, "5": 2, "6": 1, "7 to 36": 13}, "modes_that_carry_the_most_heat": [{"branch": 3, "at": "q = (1/9, 1/9, 1/9)", "equivalent_wavevectors": 8, "frequency_cm-1": 55, "speed_km_per_s": 4.9, "lifetime_ps": 77, "percent_of_heat": 2.4}, {"branch": 3, "at": "q = (1/9, 0, 0)", "equivalent_wavevectors": 2, "frequency_cm-1": 36, "speed_km_per_s": 5.6, "lifetime_ps": 120, "percent_of_heat": 1.7}, {"branch": 3, "at": "q = (1/9, 0, 1/9)", "equivalent_wavevectors": 4, "frequency_cm-1": 46, "speed_km_per_s": 5.1, "lifetime_ps": 87, "percent_of_heat": 1.7}, {"branch": 3, "at": "q = (0, 1/9, 1/9)", "equivalent_wavevectors": 4, "frequency_cm-1": 46, "speed_km_per_s": 5.1, "lifetime_ps": 86, "percent_of_heat": 1.6}, {"branch": 3, "at": "q = (1/9, 1/9, 0)", "equivalent_wavevectors": 4, "frequency_cm-1": 46, "speed_km_per_s": 5.1, "lifetime_ps": 84, "percent_of_heat": 1.6}, {"branch": 3, "at": "q = (0, 0, 1/9)", "equivalent_wavevectors": 2, "frequency_cm-1": 36, "speed_km_per_s": 5.7, "lifetime_ps": 120, "percent_of_heat": 1.6}, {"branch": 3, "at": "q = (0, 1/9, 0)", "equivalent_wavevectors": 2, "frequency_cm-1": 35, "speed_km_per_s": 5.6, "lifetime_ps": 110, "percent_of_heat": 1.5}, {"branch": 2, "at": "q = (1/9, 1/9, 1/9)", "equivalent_wavevectors": 8, "frequency_cm-1": 36, "speed_km_per_s": 3.4, "lifetime_ps": 76, "percent_of_heat": 1.1}], "heat_capacity_weighted_anharmonic_linewidth_percent_of_frequency": 0.2, "cubic_forces_at_classical_thermal_displacements_percent_of_harmonic": 10, "four_phonon_percent_of_heat_carrying_phonons_scattering": 2, "tunnelling_percent_of_conductivity": 0}, "ground_state": {"method": "r²SCAN", "program": "dft", "energy_above_hull_meV_per_atom": 0, "magnetic_order": "none"}, "notes_on_the_results": {"notes": ["The conductivity would be 2% higher without four-phonon scattering, and unchanged in the relaxation-time approximation.", "Our own correction for the longest sound waves, which phono3py's mesh samples poorly, gives 9% of the conductivity.", "By the fitted force constants, the lowest optical mode at Γ is 120 cm⁻¹, with 67% of its kinetic energy on Ir, 17% on Se and 16% on As; and the lowest mode of the waves that double the cell, at q = (0, 1/2, 0), is 74 cm⁻¹, moving the atoms mostly along c, with 57% of its kinetic energy on Ir, 29% on As and 14% on Se. A mode can be low because its atoms are heavy, so these shares needn't show which atom is held most loosely.", "A separate calculation of its harmonic spectrum, by frozen waves, found no imaginary mode at its own wavevectors."]}, "run_times": {"this_property": ["Drawing of randomly displaced supercells: 2 s on 4 vCPUs (Intel Xeon).", "r²SCAN single point, 76 runs: from 8 s (48 atoms, 2×2×2 k-mesh) to 75 s (60 atoms, 18 k-points) on 16 vCPUs, summing to 28 min.", "r²SCAN single point, 46 runs: from 29 s (36 atoms, 2×2×2 k-mesh) to 58 s (60 atoms, 4 k-points) on 4 vCPUs, summing to 33 min.", "r²SCAN DFPT permittivity and Born charges with their ground state (12 atoms, 96 k-points, further k-points of its own for the field's response): 51 s on 16 vCPUs (Intel Xeon).", "phono3py and FourPhonon, phonon Boltzmann transport with three-phonon scattering and randomly sampled four-phonon processes, after a fit of force constants to given forces (12 atoms, 729 three-phonon q-points): 4.6 min on 16 vCPUs (AMD EPYC).", "Together these used 11 vCPU-hours."]}}